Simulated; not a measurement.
{"formula": "InGa3N4", "space_group": "Cm", "property": "shifts of the vibrations at Γ with pressure", "method": {"name": "harmonic modes at Γ, from force constants by perturbation theory in r²SCAN, in cells with 2% less and more volume, with the shape and atoms relaxed", "program": "The DFT code, with our own scripts for the modes and their slopes", "known_error": "In our tests on 14 insulators without moments, half of 62 measured slopes, all under 10 cm⁻¹ per GPa, were met within 0.4, and nine in ten within 1.1."}, "notes": ["A Grüneisen parameter is −d ln ν/d ln V, and a slope is that times the frequency over the bulk modulus, both at zero pressure and 0 K.", "In our tests, two codes' Grüneisen parameters differed by up to 0.15 for lines above 170 cm⁻¹, and mostly by up to 0.4 for those from 90 to 150, and none under 90 was compared. For a line near 90 cm⁻¹ that pressure softens fast, they were −5.9 and −4.4.", "Polar modes are taken at their transverse frequencies.", "The cell's angles change too, so the axes' changes needn't add up to the volume's.", "The remaining notes are on the crystal's structure and ground state.", "The gap in r²SCAN is typically 20 to 30% too narrow, by our tests."], "values": {"highest_mode_slope_cm-1_per_GPa": 4.6, "highest_mode_gruneisen_parameter": 1.19, "least_gruneisen_parameter_of_modes_from_50_cm-1": -0.9, "modes": [{"frequency_cm-1": 108, "symmetry": "A″", "allowed_in": "Raman and infrared", "gruneisen_parameter": -0.9, "slope_cm-1_per_GPa": -0.5, "kinetic_energy_and_motion": "In 55%, Ga 35%"}, {"frequency_cm-1": 120, "symmetry": "A′", "allowed_in": "Raman and infrared", "gruneisen_parameter": -0.4, "slope_cm-1_per_GPa": -0.3, "kinetic_energy_and_motion": "Ga 53%, In 37%"}, {"frequency_cm-1": 136, "symmetry": "A′", "allowed_in": "Raman and infrared", "gruneisen_parameter": 0.1, "slope_cm-1_per_GPa": 0.1, "kinetic_energy_and_motion": "Ga 51%, In 41%"}, {"frequency_cm-1": 155, "symmetry": "A″", "allowed_in": "Raman and infrared", "gruneisen_parameter": 0.1, "slope_cm-1_per_GPa": 0.1, "kinetic_energy_and_motion": "Ga 85%"}, {"frequency_cm-1": 167, "symmetry": "A′", "allowed_in": "Raman and infrared", "gruneisen_parameter": 0.0, "slope_cm-1_per_GPa": 0.0, "kinetic_energy_and_motion": "Ga 88%"}, {"frequency_cm-1": 170, "symmetry": "A″", "allowed_in": "Raman and infrared", "gruneisen_parameter": 0.24, "slope_cm-1_per_GPa": 0.2, "kinetic_energy_and_motion": "Ga 92%"}, {"frequency_cm-1": 302, "symmetry": "A′", "allowed_in": "Raman and infrared", "gruneisen_parameter": 1.14, "slope_cm-1_per_GPa": 1.9, "kinetic_energy_and_motion": "Ga 76%, In 22%"}, {"frequency_cm-1": 306, "symmetry": "A′", "allowed_in": "Raman and infrared", "gruneisen_parameter": 1.12, "slope_cm-1_per_GPa": 1.9, "kinetic_energy_and_motion": "Ga 83%, In 16%"}, {"frequency_cm-1": 316, "symmetry": "A′", "allowed_in": "Raman and infrared", "gruneisen_parameter": 1.1, "slope_cm-1_per_GPa": 2.0, "kinetic_energy_and_motion": "Ga 88%"}, {"frequency_cm-1": 490, "symmetry": "A′", "allowed_in": "Raman and infrared", "gruneisen_parameter": 1.77, "slope_cm-1_per_GPa": 4.9, "kinetic_energy_and_motion": "N 85%; stretches Ga–N"}, {"frequency_cm-1": 497, "symmetry": "A″", "allowed_in": "Raman and infrared", "gruneisen_parameter": 1.67, "slope_cm-1_per_GPa": 4.7, "kinetic_energy_and_motion": "N 87%; stretches Ga–N"}, {"frequency_cm-1": 502, "symmetry": "A′", "allowed_in": "Raman and infrared", "gruneisen_parameter": 1.64, "slope_cm-1_per_GPa": 4.6, "kinetic_energy_and_motion": "N 85%; stretches Ga–N"}, {"frequency_cm-1": 538, "symmetry": "A″", "allowed_in": "Raman and infrared", "gruneisen_parameter": 1.61, "slope_cm-1_per_GPa": 4.9, "kinetic_energy_and_motion": "N 89%; stretches Ga–N"}, {"frequency_cm-1": 548, "symmetry": "A″", "allowed_in": "Raman and infrared", "gruneisen_parameter": 1.58, "slope_cm-1_per_GPa": 4.9, "kinetic_energy_and_motion": "N 90%; stretches Ga–N"}, {"frequency_cm-1": 561, "symmetry": "A′", "allowed_in": "Raman and infrared", "gruneisen_parameter": 1.36, "slope_cm-1_per_GPa": 4.3, "kinetic_energy_and_motion": "N 89%"}, {"frequency_cm-1": 567, "symmetry": "A′", "allowed_in": "Raman and infrared", "gruneisen_parameter": 1.42, "slope_cm-1_per_GPa": 4.5, "kinetic_energy_and_motion": "N 93%; stretches Ga–N"}, {"frequency_cm-1": 582, "symmetry": "A′", "allowed_in": "Raman and infrared", "gruneisen_parameter": 1.46, "slope_cm-1_per_GPa": 4.8, "kinetic_energy_and_motion": "N 92%; stretches Ga–N"}, {"frequency_cm-1": 583, "symmetry": "A″", "allowed_in": "Raman and infrared", "gruneisen_parameter": 1.32, "slope_cm-1_per_GPa": 4.3, "kinetic_energy_and_motion": "N 93%"}, {"frequency_cm-1": 642, "symmetry": "A′", "allowed_in": "Raman and infrared", "gruneisen_parameter": 1.35, "slope_cm-1_per_GPa": 4.9, "kinetic_energy_and_motion": "N 98%; stretches Ga–N"}, {"frequency_cm-1": 676, "symmetry": "A′", "allowed_in": "Raman and infrared", "gruneisen_parameter": 1.36, "slope_cm-1_per_GPa": 5.2, "kinetic_energy_and_motion": "N 98%; stretches Ga–N"}, {"frequency_cm-1": 683, "symmetry": "A′", "allowed_in": "Raman and infrared", "gruneisen_parameter": 1.19, "slope_cm-1_per_GPa": 4.6, "kinetic_energy_and_motion": "N 99%"}], "bulk_modulus_GPa": 178, "percent_change_of_axes_for_1_percent_of_volume": {"a": 0.33, "b": 0.35, "c": 0.33}}, "structure": {"cell": {"a": 12.063, "b": 3.266, "c": 5.681, "beta": 117.8}, "sites": [["In", "2a", 0, 0, 0], ["Ga", "2a", 0.2459, 0, 0.5812], ["Ga", "2a", 0.4981, 0, 0.5038], ["Ga", "2a", 0.7542, 0, 0.0913], ["N", "2a", 0.1994, 0, 0.1997], ["N", "2a", 0.4265, 0, 0.7427], ["N", "2a", 0.6864, 0, 0.6925], ["N", "2a", 0.9374, 0, 0.2919]], "relaxed_in": "r²SCAN", "starting_structure": "an ordered model of a disordered alloy, made by putting other elements into a structure from the Materials Project or the Crystallography Open Database and relaxing it with the learned potential PET-OMat"}, "ground_state": {"method": "r²SCAN", "program": "dft", "energy_above_hull_meV_per_atom": 55, "magnetic_order": "none"}, "notes_on_the_results": {"notes": ["A separate calculation of its harmonic spectrum, by frozen waves, found no imaginary mode at its own wavevectors."]}, "run_times": {"this_property": ["r²SCAN relaxation in a fixed cell, 7 runs (8 atoms, 384 k-points): from 7 s (2 steps) to 16 s (4 steps) on 16 vCPUs (AMD EPYC), summing to 83 s.", "r²SCAN DFPT Γ-point phonons with their ground state, 3 runs (8 atoms, 240 k-points): 20 to 32 s each on 16 vCPUs (AMD EPYC), summing to 79 s.", "Together these used 43 vCPU-minutes."]}}